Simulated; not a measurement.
{"formula": "Li3LaBi2", "space_group": "P-3m1", "property": "infrared spectrum", "method": {"name": "r²SCAN, from the harmonic vibrations at Γ and the Born charges", "program": "dft", "known_error": "In our tests of r²SCAN on 200 measured infrared and Raman lines of 41 crystals, half of the frequencies were within 1.6% and nine in ten within 7%, soft ones worst, but no intensity was compared with a measurement."}, "notes": ["By symmetry, the optical modes are 2A1g + 2Eg, seen in Raman spectra alone; and 3A2u + 3Eu, seen in infrared spectra alone.", "Only a few kinds of bond are examined in naming a mode's motion, so it may also stretch others.", "The lines are at their harmonic, transverse frequencies. Stability away from Γ wasn't calculated. Intensities are areas, averaged over directions and for a mole of the formula as it's written. A relative one has the largest as 100, and is null where symmetry forbids the line. Brackets give the direction of the field that is absorbed. Only the main shares of the kinetic energy are given.", "The remaining notes are on the crystal's structure and ground state.", "Without spin–orbit coupling, the gap in r²SCAN of a compound of Pb, Bi or Po can be far wider than the real one, as it is in PbTe and Bi₂Te₃.", "With spin–orbit coupling a gap in r²SCAN is usually too narrow, so it needn't be nearer the real one than the gap without."], "caution": "Some of these results are doubtful; see the notes after them.", "structure": {"cell": {"a": 4.733, "c": 7.604}, "sites": [["Li", "1a", 0, 0, 0], ["Li", "2d", "1/3", "2/3", 0.1416], ["La", "1b", 0, 0, 0.5], ["Bi", "2d", "1/3", "2/3", 0.7563]], "relaxed_in": "r²SCAN", "starting_structure": "a measured one from the Crystallography Open Database"}, "values": {"infrared_active_lines": 6, "strongest_line_cm-1": 178, "its_intensity_km_per_mol": 1039, "total_intensity_km_per_mol": 2394, "highest_polar_longitudinal_frequency_cm-1": 349, "lines": [{"frequency_cm-1": 63, "symmetry": "Eg", "relative_intensity": null, "raman_active": true, "kinetic_energy": "Bi 98%"}, {"frequency_cm-1": 86, "symmetry": "A1g", "relative_intensity": null, "raman_active": true, "kinetic_energy": "Bi 100%"}, {"frequency_cm-1": 88, "symmetry": "Eu (⊥ c)", "relative_intensity": 34, "raman_active": false, "kinetic_energy": "La 76%, Bi 23%"}, {"frequency_cm-1": 99, "symmetry": "A2u (∥ c)", "relative_intensity": 37, "raman_active": false, "kinetic_energy": "La 65%, Bi 26%"}, {"frequency_cm-1": 178, "symmetry": "Eu (⊥ c)", "relative_intensity": 100, "raman_active": false, "kinetic_energy": "Li 97%", "motion": "stretches Li–Bi"}, {"frequency_cm-1": 224, "symmetry": "A2u (∥ c)", "relative_intensity": 12, "raman_active": false, "kinetic_energy": "Li 93%", "motion": "stretches Li–Bi"}, {"frequency_cm-1": 265, "symmetry": "A1g", "relative_intensity": null, "raman_active": true, "kinetic_energy": "Li 100%", "motion": "stretches Li–Bi"}, {"frequency_cm-1": 283, "symmetry": "A2u (∥ c)", "relative_intensity": 45, "raman_active": false, "kinetic_energy": "Li 95%", "motion": "stretches Li–Bi"}, {"frequency_cm-1": 331, "symmetry": "Eg", "relative_intensity": null, "raman_active": true, "kinetic_energy": "Li 98%", "motion": "stretches Li–Bi"}, {"frequency_cm-1": 348, "symmetry": "Eu (⊥ c)", "relative_intensity": 3, "raman_active": false, "kinetic_energy": "Li 99%", "motion": "stretches Li–Bi"}]}, "ground_state": {"method": "r²SCAN", "program": "dft", "energy_above_hull_meV_per_atom": 0, "magnetic_order": "none"}, "notes_on_the_results": {"notes": ["The Born charges, as means over directions and each element's atoms, are 1.08 for Li, 3.93 for La and −3.58 for Bi. A line's dipole needn't follow from the mean Born charges, since their principal values run from 0.67 to 1.82 for Li.", "Spin–orbit coupling closes the gap in r²SCAN, so these values, which leave it out, may be far off."]}, "run_times": {"this_property": ["r²SCAN DFPT Γ-point phonons, permittivity and Born charges with their ground state (6 atoms, 196 k-points, 2,025-point k-mesh for the density and further k-points of its own for the field's response): 4.7 min on 4 vCPUs (Intel Xeon Platinum 8488C)."]}}